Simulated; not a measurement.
{"formula": "Na3LaCe2Se6", "space_group": "C2/m", "property": "altermagnetism and spin splitting", "method": {"name": "r²SCAN+rVV10", "program": "dft", "known_error": "Its classing of a given order agreed with a second analysis for all 137 antiferromagnets in our tests, so it is as sure as the calculated order and structure."}, "notes": ["These values belong to the calculated collinear order, which may well not be the real one, and another order would have others.", "The remaining notes are on the crystal's structure and ground state.", "r²SCAN leaves the 4f electron of trivalent Ce at the Fermi level, which can make an insulator a metal. A partly filled 4f shell has several states in r²SCAN, and a calculation can end in one that is up to 0.1 eV per atom above the lowest.", "r²SCAN+rVV10 can choose the wrong magnetic order, or give one to a crystal that really has none."], "caution": "The crystal's structure or ground state is in some doubt; see the notes after the results.", "structure": {"cell": {"a": 7.479, "b": 12.954, "c": 7.28, "beta": 110.03}, "sites": [["Na", "2a", 0, 0, 0], ["Na", "4g", 0, 0.3332, 0], ["La", "2d", 0, 0.5, 0.5], ["Ce", "4h", 0, 0.1667, 0.5], ["Se", "4i", 0.2444, 0, 0.7413], ["Se", "8j", 0.2483, 0.332, 0.7407]], "relaxed_in": "r²SCAN+rVV10", "starting_structure": "a calculated one from the Alexandria database"}, "values": {"is_altermagnet": false, "largest_spin_moment_within_a_sphere_μB": 1.01}, "ground_state": {"method": "r²SCAN+rVV10", "program": "dft", "energy_above_hull_meV_per_atom": 0, "magnetic_order": "antiferromagnetic", "kind_of_order_is_decided_in_this_method": false}, "notes_on_the_results": {"notes": ["In the calculated order, spins are opposed in all of the Ce–Ce pairs at 4.32 Å. The real crystal's pattern can be another.", "It isn't an altermagnet, since an inversion takes one spin's atoms to the other's, which makes the two spins' bands the same at every k-point. None of the orders that were searched is one.", "The remaining notes are on the crystal's structure and ground state.", "The magnetic order is undecided, since the lowest states are too close to rank with confidence.", "The gap depends on the order: in r²SCAN+rVV10 and on the same k-points, another state, with a net moment of 2.0 μB per formula unit, has a gap that is 0.11 eV narrower.", "Beside the open 4f shell of trivalent Ce, the gap in r²SCAN+rVV10 usually opens at the 4f levels, and one of this size was typically a third of HSE06's in our tests."]}}